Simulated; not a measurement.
{"material": "GdB₂ on Si(001)", "family": "metallic compounds on silicon and germanium", "design": {"semiconductor": "Si", "face": "(001)", "contact": "GdB2"}, "name": "GdB₂ on Si(001)", "semiconductor": "Si", "semiconductor_face": "(001)", "contact": "GdB2", "contact_structure": "relaxed from COD 1510702", "contact_space_group": "P6/mmm", "spin": "none, so any magnetic order is left out", "terminating_element": null, "segregated_element": null, "method": "Periodic cells of alternating semiconductor and contact, each with two interfaces and its own orientation of the contact, which takes the strain. The learned potential PET-MAD chose each cell's endings and arrangement. Our DFT code then relaxed all but the semiconductor's middle in r²SCAN (PAW, 480 eV). A barrier joins r²SCAN's Fermi level to the bulk's HSE06 band edges through the electrostatic potential in that middle, with spin–orbit coupling in the valence edge. It and the interface energy are means of the cell's two interfaces. The interface energy is against the bulk semiconductor and the strained contact, whose strain energy is the learned potential's, at the chemical potentials given, which are in the middle of any range that is left free, and against the pure element for any added atoms. That with no reservoir has each cell at the potentials that favour it least, of those that the two crystals allow. A relaxation has settled once its forces are under 0.12 eV/Å and the next step promises under 0.03 eV, or once they are under 0.35 eV/Å and two steps have gained under 0.03 eV.", "check_against_measurements": {"summary": "This method failed its comparison with measurements on such contacts. Against published barriers of 12 compound contacts on Si and Ge, half of them sputtered nitrides and most with one reading, it was 0.30 eV off (root mean square). The difference between two contacts was 0.36 eV off, which is worse than the 0.26 eV of predicting none, and had the right sign in only 7 of 18 pairs that differ by 0.2 eV or more. Three of the nitrides, including the worst miss, had an amorphous layer at the interface, which the calculation lacks, but it fails without them too. SiGe and interface energies are unchecked. So these values are this method's, and aren't known to be a real contact's.", "properties": {}}, "known_limit": "Where our DFT code holds a lanthanide's 4f shell in the core, it uses pslibrary's PAW files with an added f projector. That projector was set by agreement with VASP, so a repeat in VASP isn't wholly independent.", "notes": ["the 4f electrons of Gd are held in the core, as for a trivalent atom", "every interface is clean and at 0 K; the search lets the outer 3 to 4 Å of each crystal mix, which for a reactive metal can take up most or all of the contact, as that may be only 11 Å thick", "the search is short and can miss the lowest arrangement, and the barriers have no image lowering or band bending", "the k-mesh is shifted to leave out the zone's centre, so states at a band's very edge aren't sampled; a negative barrier means that the Fermi level lies in the band, and its size is rough", "VASP supplied the band edges' small steps from the k-mesh to the true extrema, and the spin–orbit shift", "the learned potential was given Y in place of Gd"], "caution": "Some of these results are doubtful; see the notes after them.", "electron_barrier_eV": 0.33, "hole_barrier_eV": 0.79, "hse06_band_gap_eV": 1.12, "interface_energy_J_per_m2": 0.85, "interface_energy_with_no_reservoir_J_per_m2": 1.56, "values_are": "means over the cells", "cells_without_a_result": 0, "barrier_standard_error_eV": 0.1, "barrier_standard_error_is": "from the 0.14 eV by which such a contact's cells usually scatter", "chemical_potentials_against_the_elements_eV": {"Si": 0.0, "Gd": -0.86, "B": -0.43}, "cells": [{"contact_face": "(10-10)", "contact_strains_percent": [1.1, -0.5], "area_angstrom2": 118.4, "formula": "B72Gd47Si130", "electron_barrier_eV": 0.32, "hole_barrier_eV": 0.8, "interface_energy_J_per_m2": 0.77, "rough_electron_barriers_at_the_semiconductors_upper_and_lower_faces_from_the_field_in_its_middle_eV": [0.4, 0.23], "k_mesh": [4, 2, 1], "largest_force_eV_per_angstrom": 0.065, "relaxation_settled": true, "thickest_mixed_layer_angstrom": 2.0, "contact_atoms": 119, "contact_atoms_over_3.6_angstrom_from_the_semiconductors": 77, "structure_from_the_learned_potential": {"lattice_angstrom": [[3.846, 7.693, 0.0], [-11.539, 7.693, 0.0], [-6.377, 0.832, 35.991]], "species": ["Gd", "Gd", "Gd", "Gd", "Gd", "Gd", "Gd", "Gd", "Gd", "B", "B", "B", "B", "B", "B", "B", "B", "B", "B", "B", "B", "B", "B", "B", "B", "B", "B", "Gd", "Gd", "Gd", "Gd", "Gd", "Gd", "Gd", "Gd", "Gd", "Si", "Si", "Si", "Si", "Si", "Si", "Si", "Si", "Si", "Si", "Si", "Si", "Gd", "Si", "Si", "Si", "Si", "Si", "Si", "Si", "Si", "Si", "Si", "Si", "Si", "Si", "Si", "Si", "Si", "Si", "Si", "Si", "Si", "Si", "Si", "Si", "Si", "Si", "Si", "Si", "Si", "Si", "Si", "Si", "Si", "Si", "Si", "Si", "Si", "Si", "Si", "Si", "Si", "Si", "Si", "Si", "Si", "Si", "Si", "Si", "Si", "Si", "Si", "Si", "Si", "Si", "Si", "Si", "Si", "Si", "Si", "Si", "Si", "Si", "Si", "Si", "Si", "Si", "Si", "Si", "Si", "Si", "Si", "Si", "Si", "Si", "Si", "Si", "Si", "Si", "Si", "Si", "Si", "Si", "Si", "Si", "Si", "Si", "Si", "Si", "Si", "Si", "Si", "Si", "Si", "Si", "Si", "Si", "Si", "Si", "Si", "Si", "Si", "Si", "Si", "Si", "Si", "Si", "Si", "Si", "Si", "Si", "Si", "Si", "Si", "Gd", "Si", "Si", "Si", "Si", "Si", "Si", "Gd", "Gd", "Gd", "Gd", "Gd", "Gd", "Gd", "Gd", "Gd", "B", "B", "B", "B", "B", "B", "B", "B", "B", "B", "B", "B", "B", "B", "B", "B", "B", "B", "Gd", "Gd", "Gd", "Gd", "Gd", "Gd", "Gd", "Gd", "Gd", "B", "B", "B", "B", "B", "B", "B", "B", "B", "B", "B", "B", "B", "B", "B", "B", "B", "B", "Gd", "Gd", "Gd", "Gd", "Gd", "Gd", "Gd", "Gd", "Gd", "B", "B", "B", "B", "B", "B", "B", "B", "B", "B", "B", "B", "B", "B", "B", "B", "B", "B"], "cartesian_positions_angstrom": [[0.862, 8.625, -14.431], [-6.42, 11.214, -14.422], [-5.154, 3.493, -14.397], [-9.399, 8.637, -14.412], [-4.268, 8.615, -14.397], [-8.516, 13.795, -14.401], [-0.01, 3.539, -14.377], [-2.097, 6.056, -14.362], [-7.27, 6.07, -14.342], [-2.605, 3.466, -13.529], [-8.957, 11.215, -13.522], [-1.705, 8.61, -13.497], [-0.41, 0.974, -13.474], [0.49, 6.092, -13.478], [-3.848, 11.195, -13.436], [-6.87, 8.637, -13.455], [-4.68, 6.05, -13.413], [-5.991, 13.795, -13.405], [1.538, 4.775, -12.691], [-7.906, 9.935, -12.682], [-3.627, 4.754, -12.665], [-2.8, 9.91, -12.629], [-1.561, 2.219, -12.661], [-0.572, 7.349, -12.622], [-10.897, 7.387, -12.596], [-5.736, 7.307, -12.526], [-4.979, 12.516, -12.526], [-5.413, 9.913, -11.634], [-0.335, 9.7, -11.518], [-10.39, 10.025, -11.548], [-7.634, 12.444, -11.442], [-3.075, 7.356, -11.439], [-6.105, 4.701, -11.328], [2.245, 7.626, -11.318], [-8.484, 7.435, -11.295], [-0.242, 5.398, -10.991], [-3.168, 4.518, -10.704], [-1.483, 2.816, -10.681], [-5.754, 7.446, -10.392], [-4.916, 12.368, -10.375], [-6.69, 9.427, -8.957], [2.46, 5.73, -8.944], [-9.094, 9.51, -8.916], [-1.147, 9.606, -8.787], [-6.389, 13.416, -8.789], [-2.551, 1.862, -8.738], [-4.914, 5.93, -8.752], [-2.525, 5.802, -8.711], [-3.948, 9.82, -8.7], [-9.538, 11.49, -7.606], [-5.658, 3.932, -7.591], [-1.87, 7.728, -7.472], [1.969, 7.617, -7.546], [-9.626, 7.668, -7.532], [-5.911, 11.538, -7.454], [-2.005, 3.829, -7.484], [-5.802, 7.701, -7.433], [-7.753, 11.528, -6.062], [-7.68, 15.418, -6.134], [-3.835, 7.759, -6.114], [-3.843, 11.552, -6.186], [-7.73, 7.644, -6.109], [0.025, 3.84, -6.216], [0.051, 7.652, -6.123], [-3.862, 3.851, -6.07], [-7.693, 13.462, -4.76], [0.0, 1.923, -4.76], [-3.846, 9.616, -4.76], [-7.693, 5.77, -4.76], [-7.693, 9.616, -4.76], [0.0, 5.77, -4.76], [0.0, 9.616, -4.76], [-3.846, 5.77, -4.76], [-5.77, 9.616, -3.4], [-5.77, 13.462, -3.4], [-1.923, 5.77, -3.4], [-1.923, 9.616, -3.4], [-5.77, 5.77, -3.4], [-9.616, 9.616, -3.4], [1.923, 5.77, -3.4], [-1.923, 1.923, -3.4], [-5.77, 11.539, -2.04], [-9.616, 7.693, -2.04], [-1.923, 7.693, -2.04], [-1.923, 11.539, -2.04], [-5.77, 7.693, -2.04], [-9.616, 11.539, -2.04], [1.923, 7.693, -2.04], [-1.923, 3.846, -2.04], [-3.846, 7.693, -0.68], [-3.846, 11.539, -0.68], [0.0, 3.846, -0.68], [0.0, 7.693, -0.68], [-3.846, 3.846, -0.68], [-7.693, 7.693, -0.68], [-7.693, 11.539, -0.68], [3.846, 7.693, -0.68], [-3.846, 9.616, 0.68], [-7.693, 5.77, 0.68], [0.0, 5.77, 0.68], [0.0, 9.616, 0.68], [-3.846, 5.77, 0.68], [-7.693, 9.616, 0.68], [-7.693, 13.462, 0.68], [0.0, 1.923, 0.68], [-1.923, 5.77, 2.04], [-1.923, 9.616, 2.04], [-9.616, 9.616, 2.04], [1.923, 5.77, 2.04], [-1.923, 1.923, 2.04], [-5.77, 5.77, 2.04], [-5.77, 9.616, 2.04], [-5.77, 13.462, 2.04], [-1.923, 7.693, 3.4], [-1.923, 11.539, 3.4], [-9.616, 11.539, 3.4], [1.923, 7.693, 3.4], [-1.923, 3.846, 3.4], [-5.77, 7.693, 3.4], [-5.77, 11.539, 3.4], [-9.616, 7.693, 3.4], [0.0, 3.846, 4.76], [0.0, 7.693, 4.76], [-7.693, 7.693, 4.76], [-7.693, 11.539, 4.76], [3.846, 7.693, 4.76], [-3.846, 3.846, 4.76], [-3.846, 7.693, 4.76], [-3.846, 11.539, 4.76], [0.015, 5.774, 6.049], [0.003, 9.614, 6.161], [-7.683, 9.597, 6.186], [-7.72, 13.463, 6.086], [0.05, 1.916, 6.175], [-3.874, 5.774, 6.057], [-3.854, 9.62, 6.211], [-7.704, 5.771, 6.078], [-1.922, 5.875, 7.308], [-5.773, 5.781, 7.408], [-5.792, 13.436, 7.398], [1.885, 5.714, 7.424], [-1.896, 1.917, 7.527], [-1.892, 9.662, 7.592], [-9.587, 9.583, 7.616], [-5.792, 9.591, 7.64], [-1.876, 4.061, 8.697], [-1.924, 7.644, 8.826], [1.906, 7.558, 8.864], [-5.725, 3.972, 8.889], [-5.852, 11.62, 8.882], [-9.653, 7.547, 8.902], [-5.777, 7.563, 8.937], [-9.6, 11.568, 8.916], [-3.875, 12.065, 10.101], [-7.726, 14.585, 10.149], [-7.765, 6.88, 10.147], [-3.778, 7.154, 10.245], [-3.893, 4.722, 10.231], [-0.044, 3.824, 10.204], [-7.716, 12.093, 10.293], [-0.107, 7.416, 10.312], [-2.553, 2.242, 10.555], [0.34, 5.61, 11.744], [-1.962, 8.481, 11.855], [-3.874, 10.545, 11.896], [-6.851, 8.065, 11.96], [-0.7, 0.552, 11.967], [-5.189, 5.937, 11.977], [-6.644, 10.742, 12.838], [-2.377, 5.632, 12.843], [-9.555, 8.172, 12.866], [-8.603, 13.232, 12.901], [-1.265, 10.962, 12.927], [-7.677, 5.518, 12.985], [-0.119, 3.058, 12.984], [0.616, 8.161, 13.07], [-4.428, 8.237, 13.142], [0.224, 5.606, 13.966], [-1.902, 8.227, 14.015], [-3.992, 10.779, 14.045], [-4.889, 5.692, 14.05], [-0.545, 0.436, 14.056], [-7.082, 8.137, 14.07], [-2.701, 3.044, 14.043], [-9.156, 10.707, 14.091], [-6.18, 13.307, 14.115], [-8.116, 9.456, 14.902], [1.338, 4.315, 14.885], [-0.83, 6.901, 14.88], [-7.217, 14.567, 14.929], [-3.781, 4.363, 14.918], [-5.118, 12.031, 14.945], [-1.654, 1.78, 14.924], [-2.943, 9.503, 14.939], [-5.97, 6.911, 14.971], [-1.244, 4.346, 15.839], [1.755, 6.884, 15.843], [-5.548, 9.477, 15.862], [-7.664, 12.008, 15.868], [-6.37, 4.355, 15.865], [-10.634, 9.458, 15.872], [-0.383, 9.492, 15.858], [-3.37, 6.916, 15.877], [-8.536, 6.888, 15.89], [-5.096, 12.012, 16.845], [-8.088, 9.456, 16.848], [-7.234, 14.587, 16.851], [1.312, 4.347, 16.826], [-1.659, 1.766, 16.821], [-0.814, 6.899, 16.8], [-3.796, 4.358, 16.814], [-2.944, 9.489, 16.82], [-5.956, 6.901, 16.838], [-6.171, 13.311, 17.793], [-9.159, 10.748, 17.78], [-0.605, 0.482, 17.782], [0.255, 5.625, 17.76], [-2.732, 3.057, 17.763], [-1.878, 8.196, 17.765], [-4.875, 5.632, 17.775], [-4.023, 10.756, 17.778], [-7.024, 8.184, 17.787], [-8.73, 13.314, 18.734], [-0.18, 3.056, 18.728], [0.683, 8.184, 18.714], [-2.305, 5.63, 18.714], [-1.456, 10.762, 18.716], [-4.447, 8.191, 18.712], [-7.444, 5.62, 18.737], [-6.592, 10.748, 18.728], [-9.587, 8.175, 18.738], [-6.168, 13.31, 19.686], [-9.161, 10.748, 19.676], [-0.611, 0.481, 19.693], [0.254, 5.634, 19.681], [-2.741, 3.056, 19.658], [-1.874, 8.196, 19.666], [-4.864, 5.622, 19.662], [-4.017, 10.75, 19.666], [-7.018, 8.184, 19.67], [-7.235, 14.589, 20.642], [1.312, 4.359, 20.631], [-1.68, 1.75, 20.619], [-0.808, 6.913, 20.616], [-3.804, 4.346, 20.576], [-2.948, 9.491, 20.609], [-5.919, 6.917, 20.616], [-5.108, 12.027, 20.618], [-8.093, 9.456, 20.611]]}, "structure_relaxed_in_r2scan": {"lattice_angstrom": [[3.846, 7.693, 0.0], [-11.539, 7.693, 0.0], [-6.358, 0.858, 36.063]], "species": ["Gd", "Gd", "Gd", "Gd", "Gd", "Gd", "Gd", "Gd", "Gd", "B", "B", "B", "B", "B", "B", "B", "B", "B", "B", "B", "B", "B", "B", "B", "B", "B", "B", "Gd", "Gd", "Gd", "Gd", "Gd", "Gd", "Gd", "Gd", "Gd", "Si", "Si", "Si", "Si", "Si", "Si", "Si", "Si", "Si", "Si", "Si", "Si", "Gd", "Si", "Si", "Si", "Si", "Si", "Si", "Si", "Si", "Si", "Si", "Si", "Si", "Si", "Si", "Si", "Si", "Si", "Si", "Si", "Si", "Si", "Si", "Si", "Si", "Si", "Si", "Si", "Si", "Si", "Si", "Si", "Si", "Si", "Si", "Si", "Si", "Si", "Si", "Si", "Si", "Si", "Si", "Si", "Si", "Si", "Si", "Si", "Si", "Si", "Si", "Si", "Si", "Si", "Si", "Si", "Si", "Si", "Si", "Si", "Si", "Si", "Si", "Si", "Si", "Si", "Si", "Si", "Si", "Si", "Si", "Si", "Si", "Si", "Si", "Si", "Si", "Si", "Si", "Si", "Si", "Si", "Si", "Si", "Si", "Si", "Si", "Si", "Si", "Si", "Si", "Si", "Si", "Si", "Si", "Si", "Si", "Si", "Si", "Si", "Si", "Si", "Si", "Si", "Si", "Si", "Si", "Si", "Si", "Si", "Si", "Si", "Si", "Gd", "Si", "Si", "Si", "Si", "Si", "Si", "Gd", "Gd", "Gd", "Gd", "Gd", "Gd", "Gd", "Gd", "Gd", "B", "B", "B", "B", "B", "B", "B", "B", "B", "B", "B", "B", "B", "B", "B", "B", "B", "B", "Gd", "Gd", "Gd", "Gd", "Gd", "Gd", "Gd", "Gd", "Gd", "B", "B", "B", "B", "B", "B", "B", "B", "B", "B", "B", "B", "B", "B", "B", "B", "B", "B", "Gd", "Gd", "Gd", "Gd", "Gd", "Gd", "Gd", "Gd", "Gd", "B", "B", "B", "B", "B", "B", "B", "B", "B", "B", "B", "B", "B", "B", "B", "B", "B", "B"], "cartesian_positions_angstrom": [[0.848, 8.615, -14.464], [-6.41, 11.212, -14.452], [-5.158, 3.494, -14.415], [-9.415, 8.623, -14.457], [-4.292, 8.576, -14.394], [-8.525, 13.774, -14.442], [-0.015, 3.511, -14.404], [-2.126, 6.039, -14.381], [-7.269, 6.057, -14.375], [-2.623, 3.436, -13.558], [-8.961, 11.208, -13.591], [-1.71, 8.604, -13.561], [-0.437, 0.948, -13.523], [0.464, 6.07, -13.509], [-3.847, 11.184, -13.468], [-6.888, 8.628, -13.51], [-4.687, 6.03, -13.426], [-5.999, 13.776, -13.444], [1.526, 4.764, -12.723], [-7.912, 9.926, -12.73], [-3.656, 4.754, -12.675], [-2.808, 9.896, -12.676], [-1.581, 2.187, -12.7], [-0.569, 7.319, -12.676], [-10.902, 7.373, -12.653], [-5.786, 7.273, -12.524], [-4.987, 12.491, -12.533], [-5.427, 9.887, -11.648], [-0.372, 9.648, -11.505], [-10.346, 10.033, -11.561], [-7.646, 12.425, -11.462], [-3.091, 7.377, -11.476], [-6.121, 4.672, -11.353], [2.296, 7.628, -11.322], [-8.502, 7.433, -11.322], [-0.123, 5.454, -10.956], [-3.094, 4.518, -10.75], [-1.476, 2.819, -10.714], [-5.783, 7.435, -10.373], [-4.912, 12.374, -10.366], [-6.72, 9.409, -8.961], [2.492, 5.733, -8.891], [-9.1, 9.513, -8.878], [-1.119, 9.66, -8.746], [-6.404, 13.413, -8.787], [-2.526, 1.876, -8.752], [-5.01, 5.92, -8.703], [-2.647, 5.763, -8.695], [-3.976, 9.8, -8.741], [-9.538, 11.487, -7.577], [-5.694, 3.917, -7.533], [-1.871, 7.721, -7.525], [1.985, 7.63, -7.534], [-9.636, 7.662, -7.524], [-5.907, 11.531, -7.445], [-2.007, 3.822, -7.466], [-5.812, 7.728, -7.416], [-7.746, 11.524, -6.055], [-7.681, 15.416, -6.118], [-3.819, 7.744, -6.117], [-3.877, 11.571, -6.154], [-7.746, 7.645, -6.104], [0.016, 3.844, -6.205], [0.047, 7.647, -6.144], [-3.868, 3.855, -6.06], [-7.693, 13.462, -4.76], [0.0, 1.923, -4.76], [-3.846, 9.616, -4.76], [-7.693, 5.77, -4.76], [-7.693, 9.616, -4.76], [0.0, 5.77, -4.76], [0.0, 9.616, -4.76], [-3.846, 5.77, -4.76], [-5.77, 9.616, -3.4], [-5.77, 13.462, -3.4], [-1.923, 5.77, -3.4], [-1.923, 9.616, -3.4], [-5.77, 5.77, -3.4], [-9.616, 9.616, -3.4], [1.923, 5.77, -3.4], [-1.923, 1.923, -3.4], [-5.77, 11.539, -2.04], [-9.616, 7.693, -2.04], [-1.923, 7.693, -2.04], [-1.923, 11.539, -2.04], [-5.77, 7.693, -2.04], [-9.616, 11.539, -2.04], [1.923, 7.693, -2.04], [-1.923, 3.846, -2.04], [-3.846, 7.693, -0.68], [-3.846, 11.539, -0.68], [0.0, 3.846, -0.68], [0.0, 7.693, -0.68], [-3.846, 3.846, -0.68], [-7.693, 7.693, -0.68], [-7.693, 11.539, -0.68], [3.846, 7.693, -0.68], [-3.846, 9.616, 0.68], [-7.693, 5.77, 0.68], [0.0, 5.77, 0.68], [0.0, 9.616, 0.68], [-3.846, 5.77, 0.68], [-7.693, 9.616, 0.68], [-7.693, 13.462, 0.68], [0.0, 1.923, 0.68], [-1.923, 5.77, 2.04], [-1.923, 9.616, 2.04], [-9.616, 9.616, 2.04], [1.923, 5.77, 2.04], [-1.923, 1.923, 2.04], [-5.77, 5.77, 2.04], [-5.77, 9.616, 2.04], [-5.77, 13.462, 2.04], [-1.923, 7.693, 3.4], [-1.923, 11.539, 3.4], [-9.616, 11.539, 3.4], [1.923, 7.693, 3.4], [-1.923, 3.846, 3.4], [-5.77, 7.693, 3.4], [-5.77, 11.539, 3.4], [-9.616, 7.693, 3.4], [0.0, 3.846, 4.76], [0.0, 7.693, 4.76], [-7.693, 7.693, 4.76], [-7.693, 11.539, 4.76], [3.846, 7.693, 4.76], [-3.846, 3.846, 4.76], [-3.846, 7.693, 4.76], [-3.846, 11.539, 4.76], [0.003, 5.768, 6.04], [-0.006, 9.615, 6.151], [-7.686, 9.598, 6.173], [-7.72, 13.463, 6.085], [0.042, 1.917, 6.171], [-3.872, 5.774, 6.05], [-3.857, 9.616, 6.201], [-7.709, 5.773, 6.074], [-1.93, 5.865, 7.308], [-5.772, 5.789, 7.386], [-5.791, 13.441, 7.396], [1.872, 5.693, 7.403], [-1.911, 1.925, 7.498], [-1.897, 9.642, 7.578], [-9.587, 9.584, 7.598], [-5.797, 9.598, 7.618], [-1.884, 4.048, 8.704], [-1.908, 7.625, 8.84], [1.898, 7.56, 8.794], [-5.732, 3.968, 8.851], [-5.847, 11.625, 8.868], [-9.658, 7.564, 8.895], [-5.772, 7.573, 8.906], [-9.608, 11.564, 8.903], [-3.874, 12.068, 10.081], [-7.755, 14.612, 10.108], [-7.742, 6.898, 10.128], [-3.785, 7.134, 10.239], [-3.916, 4.719, 10.226], [-0.041, 3.857, 10.198], [-7.725, 12.129, 10.256], [-0.064, 7.316, 10.284], [-2.608, 2.21, 10.559], [0.377, 5.588, 11.778], [-1.932, 8.53, 11.839], [-3.856, 10.532, 11.879], [-6.849, 8.09, 11.935], [-0.694, 0.548, 11.957], [-5.218, 5.935, 11.953], [-6.641, 10.767, 12.869], [-2.364, 5.613, 12.869], [-9.544, 8.265, 12.899], [-8.546, 13.246, 12.91], [-1.253, 10.968, 12.973], [-7.72, 5.561, 12.97], [-0.108, 3.066, 12.987], [0.627, 8.171, 13.069], [-4.413, 8.231, 13.159], [0.239, 5.624, 14.016], [-1.897, 8.257, 14.046], [-3.982, 10.796, 14.055], [-4.929, 5.704, 14.073], [-0.536, 0.455, 14.07], [-7.064, 8.15, 14.081], [-2.673, 3.058, 14.092], [-9.163, 10.72, 14.154], [-6.175, 13.332, 14.178], [-8.109, 9.472, 14.971], [1.349, 4.335, 14.943], [-0.835, 6.907, 14.906], [-7.205, 14.588, 14.978], [-3.766, 4.378, 14.968], [-5.112, 12.052, 14.987], [-1.655, 1.791, 14.964], [-2.923, 9.521, 14.965], [-5.968, 6.915, 14.99], [-1.236, 4.364, 15.877], [1.751, 6.894, 15.879], [-5.531, 9.494, 15.872], [-7.665, 12.027, 15.938], [-6.363, 4.365, 15.895], [-10.64, 9.469, 15.915], [-0.372, 9.497, 15.888], [-3.36, 6.925, 15.892], [-8.514, 6.907, 15.941], [-5.074, 12.018, 16.866], [-8.07, 9.458, 16.876], [-7.237, 14.61, 16.878], [1.314, 4.375, 16.861], [-1.658, 1.776, 16.847], [-0.81, 6.923, 16.847], [-3.796, 4.377, 16.851], [-2.944, 9.503, 16.861], [-5.948, 6.915, 16.868], [-6.158, 13.319, 17.837], [-9.148, 10.759, 17.832], [-0.599, 0.495, 17.824], [0.257, 5.647, 17.806], [-2.734, 3.074, 17.796], [-1.881, 8.213, 17.797], [-4.87, 5.649, 17.799], [-4.014, 10.753, 17.804], [-7.004, 8.195, 17.822], [-8.717, 13.316, 18.774], [-0.179, 3.068, 18.77], [0.688, 8.207, 18.756], [-2.304, 5.648, 18.76], [-1.449, 10.766, 18.76], [-4.454, 8.196, 18.777], [-7.426, 5.633, 18.788], [-6.573, 10.758, 18.77], [-9.584, 8.192, 18.768], [-6.153, 13.329, 19.729], [-9.157, 10.753, 19.728], [-0.602, 0.491, 19.729], [0.256, 5.648, 19.713], [-2.735, 3.08, 19.694], [-1.875, 8.211, 19.706], [-4.856, 5.633, 19.702], [-4.007, 10.763, 19.709], [-7.019, 8.193, 19.718], [-7.218, 14.594, 20.669], [1.324, 4.359, 20.677], [-1.657, 1.758, 20.673], [-0.79, 6.919, 20.665], [-3.802, 4.361, 20.619], [-2.944, 9.508, 20.657], [-5.926, 6.918, 20.676], [-5.092, 12.048, 20.665], [-8.089, 9.458, 20.656]]}}, {"contact_face": "(10-10)", "contact_strains_percent": [1.5, -4.4], "area_angstrom2": 88.8, "formula": "B56Gd38Si97", "electron_barrier_eV": 0.34, "hole_barrier_eV": 0.78, "interface_energy_J_per_m2": 0.92, "rough_electron_barriers_at_the_semiconductors_upper_and_lower_faces_from_the_field_in_its_middle_eV": [0.47, 0.22], "depth_of_the_deepest_atom_whose_bonding_differs_from_the_bulks_angstrom": 5.5, "k_mesh": [4, 2, 1], "largest_force_eV_per_angstrom": 0.109, "relaxation_settled": true, "thickest_mixed_layer_angstrom": 3.3, "contact_atoms": 94, "contact_atoms_over_3.6_angstrom_from_the_semiconductors": 62, "structure_from_the_learned_potential": {"lattice_angstrom": [[-7.693, 0.0, 0.0], [-3.846, -11.539, 0.0], [3.888, 1.572, 36.44]], "species": ["Gd", "Gd", "Gd", "Gd", "Gd", "Gd", "Gd", "B", "B", "B", "B", "B", "B", "B", "B", "B", "B", "B", "B", "B", "B", "Gd", "Gd", "Gd", "Gd", "Gd", "Gd", "Si", "Gd", "Si", "Si", "Si", "Si", "Si", "Si", "Gd", "Si", "Si", "Si", "Gd", "Si", "Si", "Si", "Si", "Si", "Si", "Si", "Si", "Si", "Si", "Si", "Si", "Si", "Si", "Si", "Si", "Si", "Si", "Si", "Si", "Si", "Si", "Si", "Si", "Si", "Si", "Si", "Si", "Si", "Si", "Si", "Si", "Si", "Si", "Si", "Si", "Si", "Si", "Si", "Si", "Si", "Si", "Si", "Si", "Si", "Si", "Si", "Si", "Si", "Si", "Si", "Si", "Si", "Si", "Si", "Si", "Si", "Si", "Si", "Si", "Si", "Si", "Si", "Si", "Si", "Si", "Si", "Si", "Si", "Si", "Si", "Si", "Si", "Si", "Si", "Si", "Si", "Si", "Si", "Si", "Si", "Si", "Si", "Si", "Gd", "Si", "Si", "Si", "Gd", "Gd", "Gd", "Gd", "Gd", "Gd", "Gd", "B", "B", "B", "B", "B", "B", "B", "B", "B", "B", "B", "B", "B", "B", "Gd", "Gd", "Gd", "Gd", "Gd", "Gd", "Gd", "B", "B", "B", "B", "B", "B", "B", "B", "B", "B", "B", "B", "B", "B", "Gd", "Gd", "Gd", "Gd", "Gd", "Gd", "Gd", "B", "B", "B", "B", "B", "B", "B", "B", "B", "B", "B", "B", "B", "B"], "cartesian_positions_angstrom": [[-0.611, -0.21, -14.81], [-9.37, -10.118, -14.823], [-3.855, -6.825, -14.789], [-8.772, -5.198, -14.756], [-6.598, -8.486, -14.774], [-3.332, -1.938, -14.689], [-5.991, -3.548, -14.676], [-5.854, -1.005, -13.927], [-6.899, -10.959, -13.832], [-4.162, -9.287, -13.852], [-8.54, -2.73, -13.803], [-9.063, -7.69, -13.827], [-6.285, -6.036, -13.756], [-3.504, -4.445, -13.656], [-7.225, -1.79, -13.131], [-10.454, -8.498, -13.125], [-4.501, -0.213, -13.042], [-5.525, -10.139, -13.04], [-2.159, -3.575, -12.984], [-4.879, -5.26, -12.953], [-7.69, -6.892, -12.936], [-7.866, -9.433, -11.826], [-1.868, -1.132, -11.768], [-7.344, -4.458, -11.779], [-2.381, -6.259, -11.8], [-5.267, -7.562, -11.678], [-10.934, -10.607, -11.762], [-6.553, -1.844, -11.245], [-4.097, -3.457, -11.001], [-4.637, -0.53, -10.972], [-3.065, -8.46, -9.764], [-9.17, -4.576, -9.604], [-7.955, -2.442, -9.48], [-5.795, -5.629, -9.181], [-5.69, -9.396, -9.199], [-8.012, -7.344, -9.226], [-9.088, -10.129, -9.221], [-2.384, -1.706, -8.847], [-5.756, -2.029, -8.719], [-3.296, -5.936, -8.104], [-5.758, -7.606, -7.59], [-5.807, -11.284, -7.638], [-5.72, -3.967, -7.487], [-1.8, -3.532, -7.458], [-5.736, -0.047, -7.475], [-9.741, -8.409, -7.326], [-7.726, -7.692, -6.156], [-7.618, -3.842, -6.086], [-3.93, -7.747, -6.057], [-3.785, -3.845, -6.116], [-3.809, 0.043, -6.144], [-0.04, 0.033, -6.203], [-7.693, -5.77, -4.76], [-7.693, -1.923, -4.76], [-3.846, -5.77, -4.76], [-3.846, -1.923, -4.76], [-7.693, -9.616, -4.76], [-3.846, -9.616, -4.76], [-5.77, -9.616, -3.4], [-5.77, -5.77, -3.4], [-9.616, -9.616, -3.4], [-1.923, -5.77, -3.4], [-1.923, -1.923, -3.4], [-5.77, -1.923, -3.4], [-5.77, -7.693, -2.04], [-5.77, -3.846, -2.04], [-9.616, -7.693, -2.04], [-1.923, -3.846, -2.04], [-1.923, 0.0, -2.04], [-5.77, 0.0, -2.04], [0.0, 0.0, -0.68], [-3.846, -7.693, -0.68], [-3.846, 0.0, -0.68], [-7.693, -7.693, -0.68], [-7.693, -3.846, -0.68], [-3.846, -3.846, -0.68], [-3.846, -9.616, 0.68], [-3.846, -5.77, 0.68], [-7.693, -9.616, 0.68], [-7.693, -5.77, 0.68], [-7.693, -1.923, 0.68], [-3.846, -1.923, 0.68], [-5.77, -1.923, 2.04], [-9.616, -9.616, 2.04], [-1.923, -1.923, 2.04], [-5.77, -9.616, 2.04], [-5.77, -5.77, 2.04], [-1.923, -5.77, 2.04], [-5.77, 0.0, 3.4], [-9.616, -7.693, 3.4], [-1.923, 0.0, 3.4], [-5.77, -7.693, 3.4], [-5.77, -3.846, 3.4], [-1.923, -3.846, 3.4], [-3.846, -3.846, 4.76], [-3.846, 0.0, 4.76], [-7.693, -3.846, 4.76], [0.0, 0.0, 4.76], [-3.846, -7.693, 4.76], [-7.693, -7.693, 4.76], [-3.862, -1.918, 6.148], [-7.629, -9.611, 6.05], [-7.735, -1.922, 6.17], [-3.827, -9.608, 6.032], [-3.846, -5.778, 6.183], [-7.718, -5.794, 6.177], [-9.579, -9.5, 7.292], [-5.705, -9.621, 7.374], [-5.79, -1.954, 7.538], [-1.975, -1.895, 7.56], [-5.789, -5.884, 7.571], [-1.934, -5.796, 7.606], [-9.648, -11.32, 8.67], [-5.679, -11.43, 8.835], [-2.056, -3.822, 8.92], [-5.663, -7.872, 8.911], [-5.911, -3.989, 8.962], [-9.604, -7.813, 8.916], [-7.635, -10.737, 9.985], [-7.629, -8.331, 10.15], [-3.788, -10.968, 10.226], [-7.897, -3.4, 10.302], [-3.765, -8.49, 10.298], [-3.973, -3.878, 10.334], [-5.67, -1.646, 10.636], [-3.356, -0.407, 11.924], [-3.325, -5.393, 12.017], [-9.012, -4.133, 12.203], [-8.628, -6.903, 12.529], [-0.726, -1.228, 12.742], [-6.218, -4.551, 12.847], [-6.615, -9.413, 12.883], [-9.705, -10.799, 12.926], [-3.617, -2.754, 13.096], [-4.032, -7.813, 13.114], [-6.041, -1.953, 14.044], [-3.332, -0.221, 14.079], [-6.501, -6.97, 14.104], [-3.811, -5.227, 14.103], [-8.779, -3.605, 14.144], [-4.372, -10.218, 14.17], [-9.314, -8.601, 14.2], [-7.384, -2.809, 14.882], [-4.688, -1.101, 14.916], [-5.744, -11.016, 14.929], [-7.886, -7.804, 14.955], [-5.173, -6.119, 14.941], [-10.667, -9.422, 15.025], [-2.468, -4.402, 15.003], [-7.656, -5.301, 15.835], [-7.128, -0.34, 15.877], [-2.676, -6.906, 15.883], [-2.179, -1.934, 15.887], [-4.948, -3.598, 15.9], [-8.212, -10.213, 15.924], [-5.446, -8.572, 15.947], [-2.447, -4.428, 16.876], [-5.178, -6.08, 16.886], [-7.919, -7.75, 16.904], [-5.747, -11.045, 16.906], [-10.681, -9.403, 16.924], [-4.659, -1.131, 16.886], [-7.394, -2.806, 16.888], [-3.814, -5.258, 17.808], [-6.558, -6.907, 17.81], [-9.31, -8.568, 17.827], [-3.278, -0.326, 17.816], [-4.366, -10.227, 17.829], [-6.024, -1.968, 17.8], [-8.763, -3.611, 17.794], [-4.083, -7.734, 18.775], [-6.842, -9.39, 18.782], [-9.599, -11.048, 18.798], [-3.536, -2.789, 18.787], [-0.802, -1.147, 18.792], [-6.286, -4.439, 18.77], [-9.036, -6.079, 18.764], [-3.807, -5.259, 19.749], [-6.564, -6.901, 19.732], [-9.318, -8.557, 19.735], [-3.279, -0.331, 19.754], [-4.373, -10.223, 19.746], [-6.016, -1.978, 19.758], [-8.755, -3.614, 19.758], [-5.176, -6.085, 20.652], [-7.952, -7.713, 20.634], [-10.701, -9.406, 20.662], [-4.648, -1.156, 20.662], [-5.762, -11.03, 20.661], [-7.374, -2.799, 20.61], [-2.433, -4.434, 20.666]]}, "structure_relaxed_in_r2scan": {"lattice_angstrom": [[-7.693, 0.0, 0.0], [-3.846, -11.539, 0.0], [3.916, 1.631, 36.578]], "species": ["Gd", "Gd", "Gd", "Gd", "Gd", "Gd", "Gd", "B", "B", "B", "B", "B", "B", "B", "B", "B", "B", "B", "B", "B", "B", "Gd", "Gd", "Gd", "Gd", "Gd", "Gd", "Si", "Gd", "Si", "Si", "Si", "Si", "Si", "Si", "Gd", "Si", "Si", "Si", "Gd", "Si", "Si", "Si", "Si", "Si", "Si", "Si", "Si", "Si", "Si", "Si", "Si", "Si", "Si", "Si", "Si", "Si", "Si", "Si", "Si", "Si", "Si", "Si", "Si", "Si", "Si", "Si", "Si", "Si", "Si", "Si", "Si", "Si", "Si", "Si", "Si", "Si", "Si", "Si", "Si", "Si", "Si", "Si", "Si", "Si", "Si", "Si", "Si", "Si", "Si", "Si", "Si", "Si", "Si", "Si", "Si", "Si", "Si", "Si", "Si", "Si", "Si", "Si", "Si", "Si", "Si", "Si", "Si", "Si", "Si", "Si", "Si", "Si", "Si", "Si", "Si", "Si", "Si", "Si", "Si", "Si", "Si", "Si", "Si", "Gd", "Si", "Si", "Si", "Gd", "Gd", "Gd", "Gd", "Gd", "Gd", "Gd", "B", "B", "B", "B", "B", "B", "B", "B", "B", "B", "B", "B", "B", "B", "Gd", "Gd", "Gd", "Gd", "Gd", "Gd", "Gd", "B", "B", "B", "B", "B", "B", "B", "B", "B", "B", "B", "B", "B", "B", "Gd", "Gd", "Gd", "Gd", "Gd", "Gd", "Gd", "B", "B", "B", "B", "B", "B", "B", "B", "B", "B", "B", "B", "B", "B"], "cartesian_positions_angstrom": [[-0.663, -0.273, -14.86], [-9.406, -10.182, -14.866], [-3.906, -6.886, -14.875], [-8.836, -5.247, -14.812], [-6.66, -8.554, -14.838], [-3.388, -1.978, -14.777], [-6.05, -3.593, -14.777], [-5.89, -1.066, -13.997], [-6.945, -11.035, -13.861], [-4.22, -9.342, -13.92], [-8.596, -2.774, -13.872], [-9.132, -7.726, -13.897], [-6.35, -6.088, -13.874], [-3.579, -4.48, -13.755], [-7.265, -1.873, -13.228], [-10.506, -8.572, -13.188], [-4.526, -0.283, -13.111], [-5.584, -10.189, -13.098], [-2.221, -3.63, -13.051], [-4.935, -5.3, -13.044], [-7.758, -6.95, -13.04], [-7.896, -9.492, -11.792], [-1.91, -1.203, -11.796], [-7.379, -4.515, -11.821], [-2.454, -6.338, -11.806], [-5.352, -7.563, -11.766], [-11.083, -10.551, -11.654], [-6.586, -1.887, -11.375], [-4.138, -3.539, -11.032], [-4.737, -0.59, -10.986], [-3.264, -8.405, -9.652], [-9.213, -4.526, -9.65], [-7.94, -2.417, -9.538], [-5.732, -5.646, -9.234], [-5.655, -9.378, -9.205], [-8.034, -7.291, -9.248], [-9.201, -9.983, -9.089], [-2.394, -1.682, -8.858], [-5.737, -1.972, -8.748], [-3.275, -5.887, -8.033], [-5.709, -7.585, -7.644], [-5.809, -11.265, -7.638], [-5.718, -3.949, -7.552], [-1.811, -3.48, -7.476], [-5.759, -0.036, -7.453], [-9.66, -8.324, -7.276], [-7.647, -7.698, -6.128], [-7.615, -3.839, -6.113], [-3.922, -7.754, -6.043], [-3.809, -3.818, -6.116], [-3.812, 0.045, -6.141], [-0.054, 0.029, -6.192], [-7.693, -5.77, -4.76], [-7.693, -1.923, -4.76], [-3.846, -5.77, -4.76], [-3.846, -1.923, -4.76], [-7.693, -9.616, -4.76], [-3.846, -9.616, -4.76], [-5.77, -9.616, -3.4], [-5.77, -5.77, -3.4], [-9.616, -9.616, -3.4], [-1.923, -5.77, -3.4], [-1.923, -1.923, -3.4], [-5.77, -1.923, -3.4], [-5.77, -7.693, -2.04], [-5.77, -3.846, -2.04], [-9.616, -7.693, -2.04], [-1.923, -3.846, -2.04], [-1.923, 0.0, -2.04], [-5.77, 0.0, -2.04], [0.0, 0.0, -0.68], [-3.846, -7.693, -0.68], [-3.846, 0.0, -0.68], [-7.693, -7.693, -0.68], [-7.693, -3.846, -0.68], [-3.846, -3.846, -0.68], [-3.846, -9.616, 0.68], [-3.846, -5.77, 0.68], [-7.693, -9.616, 0.68], [-7.693, -5.77, 0.68], [-7.693, -1.923, 0.68], [-3.846, -1.923, 0.68], [-5.77, -1.923, 2.04], [-9.616, -9.616, 2.04], [-1.923, -1.923, 2.04], [-5.77, -9.616, 2.04], [-5.77, -5.77, 2.04], [-1.923, -5.77, 2.04], [-5.77, 0.0, 3.4], [-9.616, -7.693, 3.4], [-1.923, 0.0, 3.4], [-5.77, -7.693, 3.4], [-5.77, -3.846, 3.4], [-1.923, -3.846, 3.4], [-3.846, -3.846, 4.76], [-3.846, 0.0, 4.76], [-7.693, -3.846, 4.76], [0.0, 0.0, 4.76], [-3.846, -7.693, 4.76], [-7.693, -7.693, 4.76], [-3.855, -1.92, 6.143], [-7.607, -9.611, 6.046], [-7.717, -1.928, 6.159], [-3.802, -9.608, 6.023], [-3.827, -5.774, 6.183], [-7.7, -5.792, 6.169], [-9.553, -9.475, 7.284], [-5.677, -9.61, 7.359], [-5.779, -1.964, 7.524], [-1.954, -1.894, 7.538], [-5.77, -5.875, 7.558], [-1.906, -5.784, 7.601], [-9.619, -11.325, 8.631], [-5.653, -11.431, 8.805], [-2.03, -3.808, 8.911], [-5.607, -7.854, 8.883], [-5.9, -4.003, 8.974], [-9.543, -7.792, 8.902], [-7.591, -10.749, 9.953], [-7.553, -8.371, 10.105], [-3.763, -10.913, 10.189], [-7.924, -3.395, 10.365], [-3.702, -8.461, 10.238], [-3.928, -3.923, 10.343], [-5.653, -1.631, 10.608], [-3.426, -0.358, 11.95], [-3.307, -5.391, 12.077], [-9.005, -4.194, 12.282], [-8.605, -7.018, 12.464], [-0.737, -1.248, 12.767], [-6.221, -4.575, 12.879], [-6.56, -9.423, 12.896], [-9.778, -10.765, 12.943], [-3.648, -2.735, 13.111], [-4.111, -7.841, 13.085], [-6.066, -1.942, 14.092], [-3.353, -0.219, 14.127], [-6.539, -6.967, 14.162], [-3.875, -5.22, 14.154], [-8.823, -3.572, 14.196], [-4.399, -10.228, 14.249], [-9.357, -8.576, 14.259], [-7.422, -2.799, 14.919], [-4.714, -1.09, 14.961], [-5.768, -11.007, 14.998], [-7.923, -7.789, 14.997], [-5.219, -6.085, 14.971], [-10.703, -9.411, 15.095], [-2.524, -4.374, 15.055], [-7.697, -5.283, 15.874], [-7.146, -0.352, 15.945], [-2.724, -6.889, 15.912], [-2.213, -1.928, 15.923], [-4.993, -3.589, 15.936], [-8.235, -10.21, 15.97], [-5.475, -8.551, 15.985], [-2.484, -4.419, 16.931], [-5.208, -6.076, 16.944], [-7.948, -7.738, 16.948], [-5.781, -11.032, 16.955], [-10.708, -9.39, 16.97], [-4.68, -1.13, 16.944], [-7.432, -2.803, 16.95], [-3.844, -5.252, 17.843], [-6.587, -6.896, 17.851], [-9.344, -8.552, 17.863], [-3.301, -0.325, 17.859], [-4.388, -10.215, 17.866], [-6.047, -1.963, 17.85], [-8.796, -3.605, 17.828], [-4.109, -7.723, 18.842], [-6.868, -9.385, 18.838], [-9.615, -11.034, 18.844], [-3.573, -2.788, 18.846], [-0.834, -1.141, 18.844], [-6.31, -4.431, 18.829], [-9.069, -6.078, 18.805], [-3.831, -5.258, 19.829], [-6.589, -6.905, 19.8], [-9.346, -8.548, 19.809], [-3.298, -0.329, 19.828], [-4.4, -10.212, 19.813], [-6.042, -1.966, 19.826], [-8.791, -3.606, 19.83], [-5.214, -6.072, 20.711], [-7.977, -7.714, 20.695], [-10.727, -9.404, 20.7], [-4.675, -1.144, 20.714], [-5.773, -11.027, 20.708], [-7.402, -2.787, 20.683], [-2.466, -4.43, 20.738]]}}], "notes_on_the_results": {"notes": ["in all of its cells the two crystals have mixed, so the interface isn't abrupt: the barrier there is that of the mixed layer found, and not of the contact's own crystal and face, and the interface energy includes the heat of that reaction, as far as this thin cell and short search let it go", "the search could add or remove atoms at the chemical potentials given, as if from a reservoir, and the interface energy includes what that gained; had the two crystals been their only source, with pure elements left over, the same cells would give 1.56 J/m², or less if those elements reacted in turn"]}, "run_times": ["structure search with the learned potential PET-MAD, 3 runs (98 to 249 atoms): 665 to 1,253 s each on 16 vCPUs (AMD EPYC).", "r²SCAN relaxation in our DFT code, 2 runs (191 to 249 atoms): 524 to 1,982 s each on 16 vCPUs (AMD EPYC).", "r²SCAN single point in our DFT code, 2 runs (191 to 249 atoms): 396 to 1,559 s each on 16 vCPUs (AMD EPYC)."]}